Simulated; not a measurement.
{"formula": "NiAl3", "space_group": "Pnma", "property": "electric field gradients and quadrupole couplings", "method": {"name": "r²SCAN", "program": "our DFT code", "known_error": "In our tests on 74 crystals, 83 quadrupole couplings of various elements lay typically 10% from the measured ones, and within 25% four times in five, though small ones can be far off."}, "notes": ["The gradients are for atoms at rest. Vzz is the tensor's principal value of largest size. A coupling is the size of eQVzz/h, for the isotope's tabulated quadrupole moment Q (Stone, IAEA, INDC(NDS)-0833, 2021). A site's number counts its element's sites in the structure's order.", "The gradient at Ni is less sure than the known error says. In our repeats of gradients over 0.3 × 10²¹ V/m² that passed our other checks, our DFT code's and VASP's sizes differed by over a quarter at 17 of 48 sites of Ni and 12 of 44 of Ir, against 4% of all others."], "caution": "Some of these results are doubtful; see the notes after them.", "values": {"sites": {"Ni": {"Vzz_1e21_V_per_m2": -0.62, "asymmetry": 0.92, "isotope": "61Ni", "quadrupole_coupling_size_MHz": 2.43, "highest_NQR_line_MHz": 1.37}, "Al1": {"Vzz_1e21_V_per_m2": -2.3, "asymmetry": 0.99, "isotope": "27Al", "quadrupole_coupling_size_MHz": 8.14, "highest_NQR_line_MHz": 2.16}, "Al2": {"Vzz_1e21_V_per_m2": 2.22, "asymmetry": 0.9, "Vzz_axis": "at 86° to its shortest bond (to Ni)", "isotope": "27Al", "quadrupole_coupling_size_MHz": 7.86, "highest_NQR_line_MHz": 2.11}}}, "structure": {"cell": {"a": 6.587, "b": 7.306, "c": 4.761}, "sites": [["Ni", "4c", 0.1297, 0.25, 0.0559], ["Al", "4c", 0.4902, 0.25, 0.9159], ["Al", "8d", 0.1707, 0.5568, 0.8657]], "relaxed_in": "r²SCAN", "starting_structure": "a calculated one from the Materials Project"}, "ground_state": {"method": "r²SCAN", "program": "our DFT code", "energy_above_hull_meV_per_atom": 0, "magnetic_order": "none"}, "notes_on_the_results": {"notes": ["By Löwdin's projections, Al1's p orbital along the axis of Vzz holds 0.80 electrons, and the two across it 0.67 each on average; Al2's p orbital along the axis of Vzz holds 0.67 electrons, and the two across it 0.79 each on average. These counts move charge from anions to cations, so they compare only between sites with like neighbours, and to about 0.03 electron. So small an imbalance says little about the gradient.", "At Ni, a coarser mesh of k-points may change the gradient by up to a quarter, or by 0.04 × 10²¹ V/m² where it is small.", "Where the asymmetry is near 1, Vzz's sign and axis say little."]}, "run_times": {"this_property": ["Our DFT code, r²SCAN single point with electric field gradients, 2 runs (16 atoms): 5 s (400 k-points) and 7 s (840 k-points) on 16 vCPUs (AMD EPYC).", "Our DFT code, r²SCAN single point (16 atoms, 400 k-points): 10 s on 16 vCPUs (Intel Xeon).", "Together these used 5.9 vCPU-minutes."]}}